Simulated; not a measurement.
{"formula": "Nb3Ir5", "space_group": "Cmmm", "property": "electric field gradients and quadrupole couplings", "method": {"name": "r²SCAN", "program": "our DFT code", "known_error": "In our tests on 74 crystals, none a known magnet or with a U, 83 quadrupole couplings lay typically 10% from the measured ones, but small ones can be far off, and in four salts with nearly degenerate d orbitals Fe's Mössbauer splittings were mostly 1.6 to 3 times too large."}, "notes": ["The gradients are for atoms at rest. Vzz is the tensor's principal value of largest size. A coupling is the size of eQVzz/h, for the isotope's tabulated quadrupole moment Q (Stone, IAEA, INDC(NDS)-0833, 2021). A site's number counts its element's sites in the structure's order. The gradients are calculated with harder PAW data than usual, which can change the gradients at elements other than Ir by about a tenth.", "Spin–orbit coupling is left out, which can move the gradients at and beside Ir. In our tests it moved some heavy elements' by next to nothing, and Bi's in Bi₂Se₃ by over half.", "The gradients are those of the magnetic state, whose order, uneven filling of the orbitals or slight distortion can give a site a gradient or an asymmetry that the structure's symmetry forbids. Where it makes a site's atoms differ, the largest is given. An NQR line leaves out the hyperfine field of that order, which would split it."], "caution": "Some of these results are doubtful; see the notes after them.", "values": {"sites": {"Nb1": {"Vzz_1e21_V_per_m2": 1.55, "asymmetry": 0.36, "isotope": "93Nb", "quadrupole_coupling_size_MHz": 12.0, "highest_NQR_line_MHz": 1.98}, "Nb2": {"Vzz_1e21_V_per_m2": -0.91, "asymmetry": 0.61, "isotope": "93Nb", "quadrupole_coupling_size_MHz": 7.07, "highest_NQR_line_MHz": 1.14}}}, "structure": {"cell": {"a": 7.781, "b": 8.01, "c": 3.961}, "sites": [["Nb", "2a", 0, 0, 0], ["Nb", "4j", 0, 0.2676, 0.5], ["Ir", "2b", 0.5, 0, 0], ["Ir", "4e", 0.25, 0.25, 0], ["Ir", "4h", 0.2463, 0, 0.5]], "relaxed_in": "r²SCAN", "starting_structure": "a calculated one from the Alexandria database"}, "ground_state": {"method": "r²SCAN", "program": "our DFT code", "energy_above_hull_meV_per_atom": 58, "magnetic_order": "antiferromagnetic", "kind_of_order_is_decided_in_this_method": false}, "notes_on_the_results": {"notes": ["At Ir2, a coarser mesh of k-points changes the gradient by 11%.", "At Ir3, a coarser mesh of k-points changes the gradient by 20%.", "By Löwdin's projections, Ir1's d orbitals hold 7.88 electrons, and dxy + dx²−y² − (dxz + dyz)/2 − dz² is −0.01, with z along the axis of Vzz; Ir2's d orbitals hold 7.90 electrons, and dxy + dx²−y² − (dxz + dyz)/2 − dz² is +0.06, with z along the axis of Vzz; Ir3's d orbitals hold 7.91 electrons, and dxy + dx²−y² − (dxz + dyz)/2 − dz² is −0.02, with z along the axis of Vzz. These counts move charge from anions to cations, so they compare only between sites with like neighbours, and to about 0.03 electron. A positive imbalance makes Vzz more positive, but uneven p orbitals, which aren't counted, often outweigh it.", "The gradient at Ir1, Ir2 and Ir3 is less sure than the known error says. In our repeats of gradients over 0.3 × 10²¹ V/m² that passed our other checks, our DFT code's and VASP's sizes differed by over a quarter at 17 of 48 sites of Ni and 12 of 44 of Ir, against 4% of all others.", "At Nb1 and Nb2, a coarser mesh of k-points may change the gradient by up to a quarter, or by 0.04 × 10²¹ V/m² where it is small.", "The remaining notes are on the crystal's structure and ground state.", "The magnetic order is undecided, since the lowest states are too close to rank with confidence. DFT often gives a metal weak moments that the real one lacks, so this one's may not be real."]}, "run_times": {"this_property": ["Our DFT code, r²SCAN single point with electric field gradients (16 atoms, 704 k-points, spin-polarised, 800 eV cutoff): 3.1 min on 32 vCPUs (AMD EPYC).", "Our DFT code, r²SCAN single point with electric field gradients (16 atoms, 378 k-points, spin-polarised, 800 eV cutoff): 2.6 min on 16 vCPUs (AMD EPYC).", "Our DFT code, r²SCAN single point (16 atoms, 420 k-points, spin-polarised): 89 s on 16 vCPUs (AMD EPYC).", "Together these used 2.7 vCPU-hours."]}}